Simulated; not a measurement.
{"formula": "C17H14Cl2O4", "space_group": "P-1", "property": "orbital make-up of the electronic states", "method": {"name": "r²SCAN+rVV10, with Löwdin's projections of the states", "program": "our DFT code", "known_error": "In our tests on 61 crystals, our DFT code and VASP agreed within 0.05 eV on a centre and 1 point on a share nine times in ten, but another choice of orbitals often changes a share by 10 to 60% of itself, and typically moves a centre by 0.1 eV, or by 0.3 for an early metal's d and 0.7 for a metal's p."}, "notes": ["Our DFT code projects the states on free atoms' orbitals, made orthogonal by Löwdin's method, and our own script averages over energy, so counts and shares are approximate.", "A shell's centre is the mean energy of the middle 80% of its filled states, over all its element's atoms, and its marks are the means around their 10% and 90% points. Its count includes its share of the bonds, so a formally empty shell has one too.", "Energies are from the valence-band top, and states are counted down to −12 eV. A shell may have gaps between its marks, so its centre is a mean and needn't be a level. Weight in a distant band can pull a mark far out, and the centre too.", "The shares of the highest filled and the lowest empty state are means over any states that are degenerate with them. Those within 0.3 eV can differ, since a flatter band nearby can outweigh that state.", "The rest of the states lies in shells that aren't named, such as most elements' outer s, or in no orbital, as between the atoms.", "The remaining notes are on the crystal's structure and ground state.", "In a crystal of molecules, the gap in r²SCAN+rVV10 was typically 35 to 45% narrower than by G₀W₀ in our tests."], "caution": "Some of these results are doubtful; see the notes after them.", "structure": {"cell": {"a": 8.158, "b": 8.243, "c": 11.901, "alpha": 96.17, "beta": 105.11, "gamma": 95.36}, "sites": [["C", "2i", 0.0209, 0.2904, 0.3509], ["C", "2i", 0.0356, 0.458, 0.347], ["C", "2i", 0.1227, 0.8358, 0.5289], ["C", "2i", 0.1413, 0.1943, 0.3288], ["C", "2i", 0.1582, 0.0864, 0.9469], ["C", "2i", 0.1761, 0.53, 0.3168], ["C", "2i", 0.1903, 0.6849, 0.9854], ["C", "2i", 0.2509, 0.5833, 0.0686], ["C", "2i", 0.2663, 0.8462, 0.0039], ["C", "2i", 0.281, 0.2692, 0.299], ["C", "2i", 0.2992, 0.4367, 0.2904], ["C", "2i", 0.3848, 0.6412, 0.1695], ["C", "2i", 0.4001, 0.9079, 0.1016], ["C", "2i", 0.4212, 0.3906, 0.6299], ["C", "2i", 0.4501, 0.5222, 0.2563], ["C", "2i", 0.4581, 0.8043, 0.1844], ["C", "2i", 0.4582, 0.5993, 0.805], ["H", "2i", 0.0621, 0.4709, 0.635], ["H", "2i", 0.0861, 0.6409, 0.9075], ["H", "2i", 0.1243, 0.0633, 0.3321], ["H", "2i", 0.1879, 0.6607, 0.3108], ["H", "2i", 0.1922, 0.4564, 0.0548], ["H", "2i", 0.3075, 0.329, 0.6471], ["H", "2i", 0.3731, 0.1927, 0.2789], ["H", "2i", 0.3562, 0.5305, 0.8308], ["H", "2i", 0.3802, 0.4811, 0.5711], ["H", "2i", 0.3999, 0.6842, 0.7467], ["H", "2i", 0.4587, 0.0342, 0.1135], ["H", "2i", 0.4372, 0.1466, 0.7394], ["H", "2i", 0.4545, 0.3302, 0.1156], ["H", "2i", 0.4777, 0.2994, 0.5835], ["O", "2i", 0.0016, 0.8295, 0.4464], ["O", "2i", 0.1325, 0.7842, 0.6315], ["O", "2i", 0.1473, 0.1406, 0.0411], ["O", "2i", 0.2089, 0.9443, 0.9146], ["Cl", "2i", 0.1067, 0.1915, 0.8244], ["Cl", "2i", 0.3302, 0.9189, 0.5302]], "relaxed_in": "r²SCAN+rVV10", "starting_structure": "a measured one from the Crystallography Open Database"}, "values": {"filled_shells": {"C 2p": {"electrons_per_atom": 2.7, "centre_eV": -4.44, "lower_mark_eV": -9.2, "upper_mark_eV": -0.7}, "H 1s": {"electrons_per_atom": 0.7, "centre_eV": -5.21, "lower_mark_eV": -10.5, "upper_mark_eV": -2.4}, "O 2p": {"electrons_per_atom": 4.4, "centre_eV": -4.71, "lower_mark_eV": -8.7, "upper_mark_eV": -1.8}, "Cl 3p": {"electrons_per_atom": 5.1, "centre_eV": -3.16, "lower_mark_eV": -7.2, "upper_mark_eV": -1.8}}, "shares_within_0.3_eV_of_the_valence_band_top_percent": {"C 2p": 92, "O 2p": 5, "H 1s": 1, "the rest": 2}, "shares_within_0.3_eV_of_the_conduction_band_bottom_percent": {"C 2p": 65, "O 2p": 21, "Cl 3p": 5, "H 1s": 1, "the rest": 9}, "shares_of_the_highest_filled_state_percent": {"C 2p": 90, "O 2p": 7, "Cl 3p": 1, "H 1s": 1, "the rest": 2}, "shares_of_the_lowest_empty_state_percent": {"C 2p": 57, "O 2p": 26, "Cl 3p": 5, "H 1s": 1, "the rest": 10}}, "ground_state": {"method": "r²SCAN+rVV10", "program": "our DFT code", "energy_above_hull_meV_per_atom": 235, "magnetic_order": "none"}, "notes_on_the_results": {"notes": ["What a shell has below the lowest energy that is counted, as in the 2s bands of N, O and F, is left out, so its count can be short. That limit may run through a band here, so the marks and centres of H 1s may depend on it."]}, "run_times": {"this_property": ["Our DFT code, r²SCAN+rVV10 single point with density of states (74 atoms, 36 k-points, 245-point k-mesh for the density of states): 2.3 min on 16 vCPUs (AMD EPYC)."]}}